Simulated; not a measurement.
{"formula": "Bi6FeNb3O18", "space_group": "P1", "property": "Bader charges", "method": {"name": "r²SCAN+U (U = 2.5 eV on Fe), with Bader's analysis of the density", "program": "our DFT code", "known_error": "In our tests on over 100 crystals, our DFT code's and VASP's mean charges of an element differed by 0.01 e in the median, and by about 0.3 e at most, in perchlorates, where our DFT code's match a calculation with all the electrons."}, "notes": ["Sites are numbered by element in the order of the structure's list, and are given only where an element's atoms differ by 0.05 e or more.", "A Bader charge is not an oxidation state: in a salt it's usually smaller, and in an alloy it also counts how the atoms share the space.", "Our own script averages the atoms' charges, and gives any maximum of the density on a bond between two like atoms of a non-metal or metalloid to those atoms.", "The values leave out spin–orbit coupling.", "The remaining notes are on the crystal's structure and ground state.", "In our tests on oxides, the gap in r²SCAN with a U missed measured ones by 0.5 eV on average, and was about as often too wide as too narrow.", "r²SCAN+U can choose the wrong magnetic order, or give one to a crystal that really has none."], "values": {"mean_charges_e": {"Bi": 1.99, "Fe": 1.93, "Nb": 2.83, "O": -1.24}, "charges_of_unlike_sites_e": {"O1": -1.26, "O2": -1.19, "O3": -1.28, "O4": -1.23, "O5": -1.23, "O6": -1.3, "O7": -1.25, "O8": -1.23, "O9": -1.24, "O10": -1.25, "O11": -1.27, "O12": -1.19, "O13": -1.32, "O14": -1.23, "O15": -1.23, "O16": -1.24, "O17": -1.18, "O18": -1.24}, "mean_basin_volumes_Å3": {"Bi": 18.3, "Fe": 8.1, "Nb": 9.3, "O": 13.2}}, "structure": {"cell": {"a": 5.44, "b": 5.501, "c": 13.093, "alpha": 90.2, "beta": 101.65, "gamma": 90.24}, "sites": [["Bi", "1a", 0, 0, 0], ["Bi", "1a", 0.0399, 0.5111, 0.1948], ["Bi", "1a", 0.2661, 0.509, 0.6153], ["Bi", "1a", 0.4432, 0.4691, -0.0043], ["Bi", "1a", 0.5887, 0.99, 0.1997], ["Bi", "1a", 0.7448, 1.0124, 0.6157], ["Fe", "1a", 0.3341, 0.0652, 0.7767], ["Nb", "1a", 0.1676, 0.0591, 0.4279], ["Nb", "1a", 0.6678, 0.561, 0.4285], ["Nb", "1a", 0.8417, 0.5696, 0.7793], ["O", "1a", 0.026, 0.305, 0.7303], ["O", "1a", 0.0282, 0.0651, 0.2878], ["O", "1a", 0.0944, 0.7959, 0.7327], ["O", "1a", 0.247, 0.2742, 0.1003], ["O", "1a", 0.2697, 0.7697, 0.1008], ["O", "1a", 0.329, 0.1111, 0.5989], ["O", "1a", 0.3455, 0.0947, 0.921], ["O", "1a", 0.3699, 0.3777, 0.4253], ["O", "1a", 0.4648, 0.8795, 0.4281], ["O", "1a", 0.5278, 0.3925, 0.7676], ["O", "1a", 0.6435, 0.8851, 0.7673], ["O", "1a", 0.6665, 0.5897, 0.2877], ["O", "1a", 0.6707, 0.6074, 0.5977], ["O", "1a", 0.7505, 0.2745, 0.1006], ["O", "1a", 0.7781, 0.7738, 0.1031], ["O", "1a", 0.9064, 0.3067, 0.468], ["O", "1a", 0.968, 0.5627, 0.9194], ["O", "1a", 0.9698, 0.8057, 0.4714]], "relaxed_in": "r²SCAN+U (U = 2.5 eV on Fe)", "starting_structure": "a calculated one from the Materials Project"}, "ground_state": {"method": "r²SCAN+U", "program": "our DFT code", "energy_above_hull_meV_per_atom": 0, "magnetic_order": "antiferromagnetic"}, "run_times": {"this_property": ["Our DFT code, r²SCAN+U single point with Bader charges (56 atoms, 60 k-points, spin-polarised): 7.5 min on 16 vCPUs (AMD EPYC)."]}}